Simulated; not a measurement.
{"title": "Selective deposition: binding and first reactions of Ge₂H₆ [digermane] on amorphous SiO₂ with 4.1 OH per nm²", "notation": "A star marks what is bound to the surface. GeH₃ is germyl.", "series": [{"series": "Selective deposition: Ge₂H₆ [digermane] on each surface", "what_changes": "the surface"}, {"series": "Selective deposition: each precursor on amorphous SiO₂ with 4.1 OH per nm²", "what_changes": "the precursor"}], "method": {"slab": "The slab was cut from a glass that the learned potential PET-MAD-S 1.6 quenched from the melt, and that r²SCAN+rVV10 relaxed to zero stress. Its lower part is held, and the cut bonds there are capped with H or OH. That potential chose which silanols to condense, and annealed the top, and r²SCAN+rVV10 then chose among several forms. For this record DFT relaxed all but the 34 held atoms of the slab's 101 (Si₂₉H₁₂O₆₀), in a periodic cell of 12.05 by 12.04 Å at 91° (1.45 nm²) that is 30 Å high.", "dft": "Plane-wave PAW DFT, with a cutoff of 540 eV (around which the plane waves fade out), the Γ point alone, Gaussian smearing of 0.01 eV and a dipole correction. Each gas is one molecule in a box, at the same cutoff. Structures were converged on r²SCAN+rVV10's own forces, to 0.03 eV/Å unless a doubt says otherwise, by our optimiser, in which a learned potential only chooses the next point. Each energy is then a single point with a search for lower electronic states, magnetic ones included. The values in HSE06-D3(BJ), optB88-vdW, rev-vdW-DF2 and ωB97M-V are such single points on r²SCAN+rVV10's structures, and not those methods' own minima or saddles.", "search_for_poses": "Poses of the whole molecule were proposed by the learned potential PET-MAD-S 1.6.0 and another learned potential, from 240 starts and by brief heating. DFT relaxed 6 of the lowest. The bound state is the lowest that stayed whole, of those and of the reactions' own starts, and a lower one may exist.", "search_for_reactions": "The sorts of reaction were chosen by rule, from the molecule's groups and the face's sites. Each was searched with the potential PET-MAD (PET-MAD-S 1.6, learned from r²SCAN without spin), with D3(BJ) added, from many docked starts at a few sites of each kind and from the lowest poses, by climbing from half-made bonds and by driving them. A second search with a learned potential proposed further paths. DFT followed the likeliest paths of the likeliest sorts, going by their tops and by how firmly their products are held. A product is its own path's, and a lower one may lie at another site. A saddle has a negative curvature in DFT, and was followed down on both sides. No barrier was searched for between the gas, the bound state and a path's own start. A lower path, or another reaction altogether, may exist.", "warnings": "The optimiser's points go through the program's interface for dynamics, which can warn of a trajectory's energy whenever the search jumps to an unrelated structure. A real change of electronic state at a given structure shows against its single point, and is then listed as a doubt.", "states": "All of these are r²SCAN+rVV10's, unless a key names another method. An atom's number is its place in the cell, and a bonded neighbour is any atom within about 1.3 times the sum of the covalent radii, which at a saddle can be a mere contact. Energies count from the surface before the step, with any arriving gas far away. An imaginary wavenumber is from DFT's curvature along a direction that the optimiser's model gave, so its size is a lower limit. A slab's gap and edges are those of the whole thin slab at its k-points, surface states and underside included, so they aren't the material's own. Where a molecule has no bound empty level, its LUMO is a state of its box. The dipole is the whole cell's, and is positive where its positive end is on top. Lists of vibrations hold the other atoms still, and so can give a smaller imaginary one. Positions are those of the molecule and the atoms that hold it, with the vacuum along +z."}, "known_errors": ["This method's transition states missed our check against measurements: r²SCAN+rVV10 put 18 of 19, mostly of small molecules on silicon and metals, lower against the gas than experiments do, and was off by 0.38 eV on average (76% of their mean size, or 3.7 decades in a rate at 250 °C), and rev-vdW-DF2 by 0.30 eV (59%). A second check judged r²SCAN+rVV10's mean errors by pass marks that we fixed beforehand. Its measurements are mostly of small molecules, and its desorptions mostly of weakly bound ones, near 200 K. The 55 free-energy barriers to desorption from metals were 22% off, mostly too high, which passes, but is no better than guessing one value for all (rev-vdW-DF2 was 30% off, mostly too low, and misses). Without Au and Ag r²SCAN+rVV10's error is 32%, which would miss. The 31 on bare oxides and graphite were 18% off, which passes (rev-vdW-DF2 was 29% off, and misses). The 20 prefactors of desorption were 1.5 decades off, mostly too high, which only just passes, but is no better than guessing one value for all. The 16 free-energy barriers to a first reaction on metals were 26% off, mostly too low, which misses (rev-vdW-DF2 was 26% off, mostly too low, and misses). The 14 free-energy barriers to a layer's decomposition on metals were 51% off, mostly too high, which misses, and is no better than guessing one value for all (rev-vdW-DF2 was 50% off, and misses). The worst was four times too high, in a perfect layer that left its fragments no free site, and 3 more layers gave no value. The 10 chances that a precursor reacts at a collision were 4.2 decades off, too high in 8, which misses, and is no better than guessing one value for all (rev-vdW-DF2 was 4.0 decades off, too high in 8, and misses). About half of those references are our estimates from the dose that saturates a face, whereas the calculation is for its best site. The 12 chances that H₂ or CH₄ reacts at a collision with a metal were 1.6 decades off, too high in 12, which passes (rev-vdW-DF2 was 1.0 decades off, too high in 10, and passes). The 43 full layers' densities were 27% off, which misses. On metals the outcome was right for 42 of 43 molecules that react on heating, and 18 of 27 that leave whole, which misses. Another 5 of its slowest cases hadn't ended. No rate was checked for a precursor of Mo, Ru or Hf, on a native oxide, or for any precursor on a layer.", "In r²SCAN+rVV10, 39 bound states moved by 0.02 eV on average (1% of the binding), and by 0.2 eV at most. The tops of 34 fastest reactions moved by 0.11 eV (11% of the barrier): four were lower by 0.1 to 0.5 eV, and three were higher, the worst by 0.8 and 1.2 eV. Once a slower reaction's top fell by 0.5 eV, which made it the fastest. Both searches share their potentials and their rules for sites, so they can miss the same path.", "Outside the rates, energies are electronic ones, extrapolated to no smearing, with no zero-point, thermal or entropy terms and no spin–orbit coupling. They hold for this slab and coverage, and the slab's size wasn't varied for this case.", "The face is one ideal slab, without steps, defects or impurities other than any that its description names, and it carries one such molecule in each cell.", "These are calculated steps on ideal slabs, and no forecast of whether or where a film grows, even where the methods agree. A rule that we built on such steps called 22 of 50 published cases of selective deposition rightly (44%), where always saying “no selectivity” gets 25.", "The SiO₂ slab isn't in its lowest form. The values here count from the slab as it was prepared, unless they say otherwise."], "doubts": ["This is one patch of 1.5 nm² of one glass, whose sites differ from each other and from other patches'. It has strained small rings, and hollows about 5 Å deep."], "binding": {"value": {"quantity": "adsorption energy, which is negative where it binds. With its sign turned it's the barrier to desorption, if none lies in the way of adsorption", "eV": {"r²SCAN+rVV10": -0.53, "HSE06-D3(BJ)": -0.71, "optB88-vdW": -0.73, "rev-vdW-DF2": -0.52, "ωB97M-V": -0.58}, "agreement": "The slab's 5 methods with dispersion agree on the sign, and span 0.21 eV, or 40% of r²SCAN+rVV10's value."}, "relaxed_poses_above_the_lowest_in_r²SCAN+rVV10_eV": "0.00, 0.01, 0.01, 0.01, 0.01, 0.05. These are the relaxations' own energies, before any search for a lower magnetic state.", "held_by": "1 dihydrogen bond between its H and the face's H", "shortest_distances_Å": {"its H to the face's H": 1.8}, "states": {"the surface alone": {"bonded_neighbours_Å": {"O94": "H95 0.97, Si72 1.60", "H101": "O100 0.96"}, "bader_charges_e": {"O94": -1.48, "H101": 0.62}, "gap_eV": {"r²SCAN+rVV10": 6.22, "HSE06-D3(BJ)": 7.34}, "band_edges_from_the_vacuum_eV": {"r²SCAN+rVV10": {"highest_filled": -8.15, "lowest_empty": -1.93}, "HSE06-D3(BJ)": {"highest_filled": -9.09, "lowest_empty": -1.75}}, "dipole_e_Å": -0.49}, "the free molecule": {"bonded_neighbours_Å": {"Ge102": "H103 1.52, H104 1.52, H105 1.52, Ge106 2.40", "H108": "Ge106 1.52"}, "bader_charges_e": {"Ge102": 0.97, "H108": -0.32}, "homo_lumo_gap_eV": {"r²SCAN+rVV10": 6.99, "HSE06-D3(BJ)": 7.17}}, "the bound molecule": {"bonded_neighbours_Å": {"O94": "H95 0.97, Si72 1.60", "H101": "O100 0.97", "Ge102": "H104 1.52, H105 1.52, H103 1.52, Ge106 2.41", "H108": "Ge106 1.54"}, "bader_charges_e": {"O94": -1.48, "H101": 0.62, "Ge102": 1.02, "H108": -0.38, "sum over the atoms from the gas": 0.05}, "gap_eV": {"r²SCAN+rVV10": 5.48, "HSE06-D3(BJ)": 6.1}, "dipole_e_Å": -0.49}}, "vibrations": {"method": "r²SCAN+rVV10, harmonic, with imaginary wavenumbers written as negative", "moving_atoms": "H6Ge2", "zero_point_energy_less_the_reactants_eV": 0.02, "wavenumbers_per_cm": [2183, 2160, 2149, 2142, 2137, 2080, 898, 893, 885, 882, 831, 738, 572, 553, 388, 358, 264, 188, 162, 59, 41, 36, 28, 23]}, "positions_Å": "Si72 8.25 6.46 14.73; O94 7.12 7.41 15.36; H95 7.05 8.35 15.13; O100 -0.95 5.31 15.84; H101 -0.20 4.70 15.90; Ge102 4.37 5.42 15.58; H103 4.75 5.58 14.11; H104 5.60 5.07 16.40; H105 3.77 6.72 16.10; Ge106 2.81 3.61 15.83; H107 3.16 2.41 14.95; H108 1.40 4.04 15.41; H109 2.71 3.16 17.28"}, "reactions": [{"sort": "exchange of its H with the face's O–H", "equation": "O–H* + Ge₂H₆ → O–GeH₂(GeH₃)* + H₂", "reacting_bonds": {"where_the_path's_search_began": "at an OH bonded to one Si, with that group's own hydrogen", "bonds_to_form": ["H101–H104", "Ge102–O100"], "bonds_to_break": ["O100–H101", "Ge102–H104"]}, "outcome": "One saddle was found on the path.", "clusters": "A value “on a cluster” is the slab's in ωB97M-V, plus the named method's less ωB97M-V's on H14Ge2O2Si2, which is cut from each structure around the reacting atoms, with H on its 6 cut bonds. A gas is its own cluster. Those runs are the DFT code's, all-electron and scalar-relativistic, with the functionals in x2c-TZVPPall with added diffuse functions, and with no counterpoise correction. CCSD(T) is on restricted Hartree–Fock orbitals, with a frozen core and frozen natural orbitals, in x2c-TZVPPall, and MP2 adds the step to x2c-QZVPPall with diffuse functions, without extrapolating. Whatever the cluster leaves out, such as most of a molecule's binding by dispersion, stays the hybrid's. As a test of the cut, the change from r²SCAN+rVV10 to ωB97M-V in the barrier differs by 0.00 eV between cluster and slab, or 0% of that value.", "values": [{"quantity": "barrier, from the bound molecule to the highest saddle", "eV": {"r²SCAN+rVV10": 1.74, "HSE06-D3(BJ)": 1.9, "optB88-vdW": 1.67, "rev-vdW-DF2": 1.64, "ωB97M-V": 1.83}, "agreement": "The slab's 5 methods with dispersion span 0.26 eV, or 15% of r²SCAN+rVV10's value."}, {"quantity": "energy of the highest saddle, from the reactants apart", "eV": {"r²SCAN+rVV10": 1.21, "CCSD(T) on a cluster": 1.39, "HSE06-D3(BJ)": 1.19, "optB88-vdW": 0.94, "rev-vdW-DF2": 1.11, "ωB97M-V": 1.24}, "agreement": "The slab's 5 methods with dispersion agree on the sign, and span 0.30 eV, or 25% of r²SCAN+rVV10's value."}, {"quantity": "reaction energy with all the products on the surface, from the reactants apart", "eV": {"r²SCAN+rVV10": -0.39, "CCSD(T) on a cluster": -0.43, "HSE06-D3(BJ)": -0.45, "optB88-vdW": -0.6, "rev-vdW-DF2": -0.41, "ωB97M-V": -0.42}, "agreement": "The slab's 5 methods with dispersion agree on the sign, and span 0.21 eV, or 54% of r²SCAN+rVV10's value."}, {"quantity": "reaction energy with the by-product in the gas, from the reactants apart", "eV": {"r²SCAN+rVV10": -0.38, "CCSD(T) on a cluster": -0.41, "HSE06-D3(BJ)": -0.41, "optB88-vdW": -0.57, "rev-vdW-DF2": -0.4, "ωB97M-V": -0.39}, "agreement": "The slab's 5 methods with dispersion agree on the sign, and span 0.19 eV, or 50% of r²SCAN+rVV10's value."}, {"quantity": "desorption energy of the by-product, which includes the surface's relaxation afterwards, with no barrier searched for", "eV": {"r²SCAN+rVV10": 0.01, "CCSD(T) on a cluster": 0.02, "HSE06-D3(BJ)": 0.04, "optB88-vdW": 0.03, "rev-vdW-DF2": 0.01, "ωB97M-V": 0.02}, "agreement": "The slab's 5 methods with dispersion agree on the sign, and span 0.03 eV."}], "notes": ["Where two minima follow each other on the path, the saddle between them wasn't located. They can differ in conformation or in bonding."], "states": [{"state": "the path's start", "is": "a minimum", "energy_eV": -0.41, "lengths_Å": {"H101–H104": 2.52, "Ge102–O100": 3.68, "O100–H101": 0.96, "Ge102–H104": 1.53}, "bonded_neighbours_Å": {"O100": "H101 0.96, Si79 1.63", "H101": "O100 0.96", "Ge102": "H105 1.52, H104 1.53, H103 1.54, Ge106 2.40", "H104": "Ge102 1.53"}, "bader_charges_e": {"O100": -1.46, "H101": 0.62, "Ge102": 0.93, "H104": -0.33, "sum over the atoms from the gas": 0.05}, "gap_eV": {"r²SCAN+rVV10": 5.65, "HSE06-D3(BJ)": 6.27}, "dipole_e_Å": -0.4}, {"state": "the saddle", "is": "a saddle", "energy_eV": 1.21, "lengths_Å": {"H101–H104": 0.8, "Ge102–O100": 2.88, "O100–H101": 1.7, "Ge102–H104": 2.03}, "angles_deg": {"O100–H101–H104": 168, "Ge102–H104–H101": 87, "H101–O100–Ge102": 47, "H104–Ge102–O100": 58}, "imaginary_wavenumber_per_cm": 221, "bonded_neighbours_Å": {"O100": "Si79 1.57", "H101": "H104 0.80", "Ge102": "H103 1.50, H105 1.53, O92 2.20, Ge106 2.39", "H104": "H101 0.80"}, "bader_charges_e": {"O100": -1.57, "H101": 0.23, "Ge102": 1.11, "H104": -0.2}, "gap_eV": {"r²SCAN+rVV10": 4.86, "HSE06-D3(BJ)": 5.84}, "dipole_e_Å": -0.28, "other_bonds_since_the_reactants": "O92–Ge102 formed"}, {"state": "intermediate 1", "is": "a minimum", "energy_eV": 1.17, "lengths_Å": {"H101–H104": 0.76, "Ge102–O100": 2.91, "O100–H101": 2.17, "Ge102–H104": 2.42}, "other_bonds_since_the_reactants": "O92–Ge102 formed"}, {"state": "the path's end", "is": "a minimum", "energy_eV": -0.39, "lengths_Å": {"H101–H104": 0.74, "Ge102–O100": 1.82, "O100–H101": 3.13, "Ge102–H104": 4.04}, "bonded_neighbours_Å": {"O100": "Si79 1.61, Ge102 1.82", "H101": "H104 0.74", "Ge102": "H105 1.52, H103 1.52, O100 1.82, Ge106 2.42", "H104": "H101 0.74"}, "bader_charges_e": {"O100": -1.52, "H101": 0.01, "Ge102": 1.25, "H104": -0.01}, "gap_eV": {"r²SCAN+rVV10": 5.66, "HSE06-D3(BJ)": 6.36}, "dipole_e_Å": -0.36}, {"state": "the surface after the step", "is": "a minimum", "lengths_Å": {"Ge102–O100": 1.82}, "bonded_neighbours_Å": {"O100": "Si79 1.61, Ge102 1.82", "Ge102": "H105 1.52, H103 1.52, O100 1.82, Ge106 2.41"}, "bader_charges_e": {"O100": -1.51, "Ge102": 1.25}, "gap_eV": {"r²SCAN+rVV10": 5.69, "HSE06-D3(BJ)": 6.39}, "band_edges_from_the_vacuum_eV": {"r²SCAN+rVV10": {"highest_filled": -7.43, "lowest_empty": -1.74}, "HSE06-D3(BJ)": {"highest_filled": -7.91, "lowest_empty": -1.52}}, "dipole_e_Å": -0.33}, {"state": "the leaving gas", "is": "a molecule of H₂", "lengths_Å": {"H101–H104": 0.74}, "bonded_neighbours_Å": {"H101": "H104 0.74", "H104": "H101 0.74"}, "bader_charges_e": {"H101": 0.0, "H104": 0.0}, "homo_lumo_gap_eV": {"r²SCAN+rVV10": 10.91, "HSE06-D3(BJ)": 11.49}}], "vibrations_at_its_top": {"method": "r²SCAN+rVV10, harmonic, with imaginary wavenumbers written as negative", "moving_atoms": "H8Ge2O2", "zero_point_energy_less_the_reactants_eV": -0.02, "wavenumbers_per_cm": [3823, 3390, 2266, 2260, 2200, 2135, 2126, 1147, 1001, 881, 877, 871, 866, 850, 841, 759, 713, 677, 602, 530, 499, 399, 368, 332, 329, 277, 271, 233, 175, 119, 115, 88, 55, 44, 30, -193]}, "positions_Å": {"the saddle": "Si79 11.20 6.54 14.91; O92 11.17 0.78 15.81; O100 11.11 5.30 15.87; H101 11.14 4.72 17.46; Ge102 11.27 2.64 16.98; H103 9.93 2.94 16.36; H104 11.13 4.29 18.14; H105 11.14 1.91 18.31; Ge106 13.43 3.17 16.11; H107 13.25 3.33 14.62; H108 14.31 1.97 16.42; H109 13.95 4.42 16.78", "the surface after the step": "Si79 11.20 6.59 14.84; O100 11.16 5.31 15.82; Ge102 12.48 4.19 16.40; H103 12.83 3.34 15.18; H105 11.76 3.38 17.46; Ge106 14.30 5.52 17.27; H107 15.05 6.21 16.14; H108 15.23 4.57 18.00; H109 13.74 6.54 18.24"}}, {"sort": "exchange of its GeH₃ with the face's O–H", "equation": "O–H* + Ge₂H₆ → O–GeH₃* + GeH₄", "reacting_bonds": {"where_the_path's_search_began": "at an OH bonded to one Si, with that group's own hydrogen", "bonds_to_form": ["H93–Ge106", "Ge102–O92"], "bonds_to_break": ["O92–H93", "Ge102–Ge106"]}, "outcome": "One saddle was found on the path.", "values": [{"quantity": "barrier, from the bound molecule to the highest saddle", "eV": {"r²SCAN+rVV10": 2.1, "HSE06-D3(BJ)": 2.18, "optB88-vdW": 2.07, "rev-vdW-DF2": 2.01, "ωB97M-V": 2.26}, "agreement": "The slab's 5 methods with dispersion span 0.25 eV, or 12% of r²SCAN+rVV10's value."}, {"quantity": "energy of the highest saddle, from the reactants apart", "eV": {"r²SCAN+rVV10": 1.57, "HSE06-D3(BJ)": 1.48, "optB88-vdW": 1.34, "rev-vdW-DF2": 1.48, "ωB97M-V": 1.68}, "agreement": "The slab's 5 methods with dispersion agree on the sign, and span 0.34 eV, or 22% of r²SCAN+rVV10's value."}, {"quantity": "reaction energy with all the products on the surface, from the reactants apart", "eV": {"r²SCAN+rVV10": -0.42, "HSE06-D3(BJ)": -0.52, "optB88-vdW": -0.6, "rev-vdW-DF2": -0.38, "ωB97M-V": -0.52}, "agreement": "The slab's 5 methods with dispersion agree on the sign, and span 0.22 eV, or 52% of r²SCAN+rVV10's value."}, {"quantity": "reaction energy with the by-product in the gas, from the reactants apart", "eV": {"r²SCAN+rVV10": -0.1, "HSE06-D3(BJ)": -0.09, "optB88-vdW": -0.17, "rev-vdW-DF2": -0.07, "ωB97M-V": -0.17}, "agreement": "The slab's 5 methods with dispersion agree on the sign, and span 0.10 eV, or 100% of r²SCAN+rVV10's value."}, {"quantity": "desorption energy of the by-product, which includes the surface's relaxation afterwards, with no barrier searched for", "eV": {"r²SCAN+rVV10": 0.32, "HSE06-D3(BJ)": 0.42, "optB88-vdW": 0.43, "rev-vdW-DF2": 0.31, "ωB97M-V": 0.35}, "agreement": "The slab's 5 methods with dispersion agree on the sign, and span 0.12 eV, or 38% of r²SCAN+rVV10's value."}], "states": [{"state": "the saddle", "is": "a saddle", "energy_eV": 1.57, "lengths_Å": {"H93–Ge106": 2.15, "Ge102–O92": 2.05, "O92–H93": 1.04, "Ge102–Ge106": 2.93}, "angles_deg": {"O92–H93–Ge106": 148, "Ge102–Ge106–H93": 50, "H93–O92–Ge102": 88, "Ge106–Ge102–O92": 74}, "imaginary_wavenumber_per_cm": 260, "bonded_neighbours_Å": {"O92": "H93 1.04, Si71 1.67, Ge102 2.05", "H93": "O92 1.04", "Ge102": "H105 1.51, H103 1.52, H104 1.53, O92 2.05, Ge106 2.93", "Ge106": "H109 1.54, H108 1.54, H107 1.57, Ge102 2.93"}, "bader_charges_e": {"O92": -1.45, "H93": 0.53, "Ge102": 1.45, "Ge106": 0.66}, "gap_eV": {"r²SCAN+rVV10": 3.42, "HSE06-D3(BJ)": 4.04}, "dipole_e_Å": -0.65}, {"state": "the path's end", "is": "a minimum", "energy_eV": -0.42, "lengths_Å": {"H93–Ge106": 1.53, "Ge102–O92": 1.79, "O92–H93": 2.99, "Ge102–Ge106": 4.38}, "bonded_neighbours_Å": {"O92": "Si71 1.60, Ge102 1.79", "H93": "Ge106 1.53", "Ge102": "H105 1.52, H103 1.52, H104 1.52, O92 1.79", "Ge106": "H108 1.52, H109 1.52, H93 1.53, H107 1.53"}, "bader_charges_e": {"O92": -1.51, "H93": -0.33, "Ge102": 1.66, "Ge106": 1.32}, "gap_eV": {"r²SCAN+rVV10": 6.11, "HSE06-D3(BJ)": 7.17}, "dipole_e_Å": -0.46}, {"state": "the surface after the step", "is": "a minimum", "lengths_Å": {"Ge102–O92": 1.79}, "bonded_neighbours_Å": {"O92": "Si71 1.60, Ge102 1.79", "Ge102": "H105 1.52, H104 1.52, H103 1.52, O92 1.79"}, "bader_charges_e": {"O92": -1.51, "Ge102": 1.66}, "gap_eV": {"r²SCAN+rVV10": 6.12, "HSE06-D3(BJ)": 7.16}, "band_edges_from_the_vacuum_eV": {"r²SCAN+rVV10": {"highest_filled": -8.03, "lowest_empty": -1.91}, "HSE06-D3(BJ)": {"highest_filled": -8.88, "lowest_empty": -1.71}}, "dipole_e_Å": -0.46}]}], "other_sorts_that_were_searched": [{"sort": "loss of a proton from its Ge–H to the face's O", "equation": "Ge₂H₆ → Ge₂H₅* + H*, with the H going to the face's O", "outcome": "The potential ranked it behind those above, so DFT didn't follow it."}], "rates": {"about": "Rates are by transition-state theory, from each named method's energies on r²SCAN+rVV10's structures, with a value for each temperature. The spread is the range of the methods' logarithms. rev-vdW-DF2 and optB88-vdW are close kin, so their agreement shows little. Gases are ideal, with their translation, rigid rotation, symmetry number and spin. Calculated vibrations are r²SCAN+rVV10's harmonic ones, of the whole molecule and of the surface's light atoms that it engages. A small imaginary one counts as real, and any under 50 cm⁻¹ is raised to that. Estimated vibrations come from a rule of ours, which turns a gas's rigid motions into soft vibrations and is fitted to calculated ones, so their prefactors are only typical ones. On 919 calculated states, most of them outside that fit, it misses the free energy's thermal part by 12% on average (about 13-fold in a rate at 280 °C), and by far more with bulky ligands, so it's shifted to match a like calculated state where there is one. Every site is taken to cover 0.2 nm², to match the calculated one, to ignore its neighbours and to trap each molecule that strikes it while it's empty. Desorption follows from that by detailed balance. “At once” marks a constant over kT/h, about 10¹³ s⁻¹, where this theory fails and no spread is given. A reaction's rate is how fast an unreacted site is converted for good, if that were its only reaction. A product can fall back until its by-product leaves, or until a further step uses it up, which is assumed to take a second. Only the time that a site spends unreacted is counted, so a rate can exceed that step's. The rate includes the wait for a molecule, so it can't exceed the collisions, and methods that all reach that limit may still differ on the barrier. Tunnelling, other conformers and a weakly bound molecule's free gliding are left out, so the spread isn't the whole error. These are single steps on an ideal face, and not rates of growth.", "celsius": [150, 250, 350, 450], "gas_pressure_Pa": 10, "log10_collisions_with_a_site_per_second": [4.3, 4.3, 4.2, 4.2], "the_whole_molecule": {"vibrations": "calculated", "entropy_of_adsorption_J_per_mol_K_at_250_C_and_1_bar": -146, "desorption": {"log10_prefactor_per_second_at_250_C": 15.7, "arrhenius_activation_energy_eV_at_250_C": {"r²SCAN+rVV10": 0.42, "rev-vdW-DF2": 0.41, "optB88-vdW": 0.62, "HSE06-D3(BJ)": 0.59, "ωB97M-V": 0.47}, "log10_rate_constant_per_second": {"r²SCAN+rVV10": [10.7, 11.7, 12.3, 12.7], "rev-vdW-DF2": [10.8, 11.7, 12.4, 12.8], "optB88-vdW": [8.3, 9.8, 10.7, 11.4], "HSE06-D3(BJ)": [8.6, 10.0, 10.9, 11.5], "ωB97M-V": [10.1, 11.2, 11.9, 12.4], "spread": [2.5, 1.9, 1.7, 1.4]}}, "log10_share_of_sites_taken_if_it_did_not_react": {"r²SCAN+rVV10": [-6.4, -7.4, -8.1, -8.5], "rev-vdW-DF2": [-6.5, -7.5, -8.1, -8.6], "optB88-vdW": [-4.0, -5.5, -6.5, -7.2], "HSE06-D3(BJ)": [-4.3, -5.7, -6.7, -7.3], "ωB97M-V": [-5.8, -6.9, -7.7, -8.2], "spread": [2.5, 2.0, 1.6, 1.4]}}, "reactions": [{"equation": "O–H* + Ge₂H₆ → O–GeH₂(GeH₃)* + H₂", "vibrations": "calculated", "over_its_transition_state_from_the_bound_molecule": {"log10_prefactor_per_second_at_250_C": 11.7, "arrhenius_activation_energy_eV_at_250_C": {"r²SCAN+rVV10": 1.67, "rev-vdW-DF2": 1.58, "optB88-vdW": 1.61, "HSE06-D3(BJ)": 1.84, "ωB97M-V": 1.77}, "log10_rate_constant_per_second": {"r²SCAN+rVV10": [-8.3, -4.5, -1.9, 0.0], "rev-vdW-DF2": [-7.1, -3.5, -1.1, 0.7], "optB88-vdW": [-7.5, -3.8, -1.3, 0.5], "HSE06-D3(BJ)": [-10.3, -6.1, -3.2, -1.2], "ωB97M-V": [-9.4, -5.3, -2.6, -0.6], "spread": [3.2, 2.6, 2.1, 1.9]}}, "log10_reverse_rate_constant_per_second": {"r²SCAN+rVV10": [-9.6, -5.9, -3.5, -1.7], "rev-vdW-DF2": [-8.8, -5.3, -2.9, -1.2], "optB88-vdW": [-9.0, -5.4, -3.0, -1.3], "HSE06-D3(BJ)": [-10.2, -6.4, -3.8, -2.0], "ωB97M-V": [-10.4, -6.6, -4.0, -2.2], "spread": [1.6, 1.3, 1.1, 1.0]}, "desorption_of_its_by_product": {"log10_prefactor_per_second_at_250_C": 12.0, "log10_rate_constant_per_second": {"r²SCAN+rVV10": [12.9, 12.8, 12.6, 12.5], "rev-vdW-DF2": [12.9, 12.7, 12.6, 12.5], "optB88-vdW": [12.6, 12.5, 12.4, 12.3], "HSE06-D3(BJ)": [12.6, 12.5, 12.4, 12.3], "ωB97M-V": [12.8, 12.6, 12.5, 12.4], "spread": [0.3, 0.3, 0.2, 0.2]}}, "log10_chance_that_a_colliding_molecule_reacts_before_it_leaves": {"r²SCAN+rVV10": [-19.0, -16.2, -14.2, -12.8], "rev-vdW-DF2": [-17.9, -15.2, -13.4, -12.1], "optB88-vdW": [-15.8, -13.6, -12.0, -10.9], "HSE06-D3(BJ)": [-18.9, -16.1, -14.1, -12.7], "ωB97M-V": [-19.5, -16.5, -14.5, -13.0], "spread": [3.7, 2.9, 2.5, 2.1]}, "log10_rate_per_site_per_second_if_it_were_the_only_reaction": {"r²SCAN+rVV10": [-14.7, -11.9, -10.0, -8.6], "rev-vdW-DF2": [-13.5, -11.0, -9.2, -7.9], "optB88-vdW": [-11.5, -9.3, -7.8, -6.7], "HSE06-D3(BJ)": [-14.5, -11.8, -9.9, -8.5], "ωB97M-V": [-15.1, -12.3, -10.3, -8.8], "spread": [3.6, 3.0, 2.5, 2.1]}}, {"equation": "O–H* + Ge₂H₆ → O–GeH₃* + GeH₄", "vibrations": "calculated and estimated", "over_its_transition_state_from_the_bound_molecule": {"log10_prefactor_per_second_at_250_C": 11.7, "log10_rate_constant_per_second": {"r²SCAN+rVV10": [-12.7, -8.0, -4.9, -2.6], "rev-vdW-DF2": [-11.5, -7.1, -4.1, -1.9], "optB88-vdW": [-12.3, -7.7, -4.6, -2.4], "HSE06-D3(BJ)": [-13.6, -8.8, -5.5, -3.1], "ωB97M-V": [-14.5, -9.5, -6.1, -3.6], "spread": [3.0, 2.4, 2.0, 1.7]}}, "log10_rate_per_site_per_second_if_it_were_the_only_reaction": {"r²SCAN+rVV10": [-19.1, -15.4, -12.9, -11.1], "rev-vdW-DF2": [-18.0, -14.5, -12.2, -10.5], "optB88-vdW": [-16.3, -13.2, -11.1, -9.5], "HSE06-D3(BJ)": [-17.9, -14.5, -12.1, -10.4], "ωB97M-V": [-20.3, -16.4, -13.8, -11.8], "spread": [4.0, 3.2, 2.7, 2.3]}}]}, "run_times": ["placing of the adsorbate's starts, by geometry alone: 2 s on 4 vCPUs (AMD EPYC).", "relaxations with a learned potential, and not DFT, 2 runs (109 atoms): 1 to 15 s each on one shared H100.", "anneals by molecular dynamics, and relaxations with a learned potential, and not DFT, 3 runs (104 to 109 atoms): 24 to 83 s each on one shared H100.", "search for poses with the learned potential PET-MAD-S 1.6.0 and D3 (109 atoms): 1,725 s on 16 vCPUs (AMD EPYC).", "r²SCAN+rVV10 relaxation, with the learned potential PET-MAD choosing the steps, 13 runs (101 to 109 atoms): 36 to 195 s each on 16 vCPUs (AMD EPYC, Intel Xeon).", "r²SCAN+rVV10 single point, with a search for lower electronic states, 15 runs (101 to 109 atoms): 43 to 257 s each on 16 vCPUs (AMD EPYC, Intel Xeon).", "r²SCAN+rVV10 relaxation of a molecule in the DFT code, with the learned potential PET-MAD choosing the steps, 3 runs (2 to 8 atoms): 13 to 65 s each on 8 vCPUs (AMD EPYC, Intel Xeon).", "r²SCAN+rVV10 single point of a molecule in the DFT code, with a search for lower electronic states, 3 runs (2 to 8 atoms): 15 to 30 s each on 8 vCPUs (AMD EPYC).", "search for the step's paths with the learned potential PET-MAD and D3(BJ), 3 runs (109 atoms): 3,031 to 5,476 s each on 16 vCPUs (AMD EPYC, Intel Xeon).", "first guesses at the step's saddles with the learned potential PET-MAD and D3(BJ), 3 runs (109 atoms): 307 to 638 s each on 16 vCPUs (AMD EPYC, Intel Xeon).", "searches for saddles and their ends with a learned potential, and not DFT, 9 runs (109 atoms): 39 to 396 s each on one shared H100.", "turning groups about their bonds, with no energies, 3 runs: 3 s each on 4 vCPUs (AMD EPYC).", "checks of the proposed structures with the learned potential PET-MAD and D3(BJ), 3 runs (109 atoms): 175 to 212 s each on 8 vCPUs (AMD EPYC, Intel Xeon).", "r²SCAN+rVV10 search for saddles and their ends in the DFT code, with the learned potential PET-MAD choosing the steps, 2 runs (109 atoms): 766 to 1,887 s each on 32 vCPUs (AMD EPYC, Intel Xeon).", "rev-vdW-DF2 single point of a molecule in the DFT code, with a search for lower electronic states, 3 runs (2 to 8 atoms): 14 to 33 s each on 8 vCPUs (AMD EPYC, Intel Xeon).", "optB88-vdW single point of a molecule in the DFT code, with a search for lower electronic states, 3 runs (2 to 8 atoms): 13 to 40 s each on 8 vCPUs (AMD EPYC, Intel Xeon).", "HSE06-D3(BJ) single point of a molecule in the DFT code, with a search for lower electronic states, 3 runs (2 to 8 atoms): 14 to 50 s each on 8 vCPUs (AMD EPYC, Intel Xeon).", "ωB97M-V single point of a molecule in the DFT code, with a search for lower electronic states, 3 runs (2 to 8 atoms): 33 to 110 s each on 8 vCPUs (AMD EPYC, Intel Xeon).", "rev-vdW-DF2 single point, with a search for lower electronic states, 2 runs (101 to 109 atoms): 30 to 38 s each on 16 vCPUs (AMD EPYC).", "optB88-vdW single point, with a search for lower electronic states, 2 runs (101 to 109 atoms): 28 to 51 s each on 16 vCPUs (AMD EPYC).", "HSE06-D3(BJ) single point, with a search for lower electronic states (101 atoms): 16 s on one H200.", "ωB97M-V single point, with a search for lower electronic states (101 atoms): 32 s on one H200.", "rev-vdW-DF2 single points on 4 structures in the DFT code, with a search for lower electronic states, 2 runs (109 atoms): 128 to 294 s each on 16 vCPUs (AMD EPYC, Intel Xeon).", "optB88-vdW single points on 4 structures in the DFT code, with a search for lower electronic states, 2 runs (109 atoms): 330 to 363 s each on 16 vCPUs (Intel Xeon).", "HSE06-D3(BJ) single points on 4 structures in the DFT code, with a search for lower electronic states, 2 runs (109 atoms): 1,067 to 1,246 s each on 16 vCPUs (AMD EPYC, Intel Xeon).", "ωB97M-V single points on 4 structures in the DFT code, with a search for lower electronic states, 2 runs (109 atoms): 2,252 to 2,381 s each on 16 vCPUs (AMD EPYC).", "r²SCAN+rVV10 force constants by finite differences in the DFT code, 6 runs (101 to 109 atoms): 102 to 1,014 s each on 16 vCPUs (AMD EPYC, Intel Xeon).", "r²SCAN+rVV10 force constants by finite differences in the DFT code, 2 runs (2 to 8 atoms): 65 to 189 s each on 8 vCPUs (AMD EPYC, Intel Xeon).", "HSE06-D3(BJ) single point, with a search for lower electronic states (109 atoms): 281 s on 16 vCPUs (AMD EPYC).", "ωB97M-V single point, with a search for lower electronic states (109 atoms): 819 s on 16 vCPUs (Intel Xeon).", "single points of a molecule or a capped cluster in HSE06-D3(BJ), ωB97M-V, r²SCAN+rVV10, in a triple-zeta basis, in the DFT code, 7 runs (2 to 20 atoms): 5 to 31 s each on 8 vCPUs (AMD EPYC, Intel Xeon).", "CCSD(T) of a molecule or a capped cluster in a triple-zeta basis, with MP2 in a quadruple-zeta one, in the DFT code, 3 runs (2 to 12 atoms): 7 to 58 s each on 8 vCPUs (Intel Xeon).", "CCSD(T) of a molecule or a capped cluster in a triple-zeta basis, with MP2 in a quadruple-zeta one, in the DFT code, 4 runs (18 to 20 atoms): 55 to 124 s each on 16 vCPUs (AMD EPYC, Intel Xeon)."]}